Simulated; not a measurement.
{"property": "the formation energy and dipole of a step, from a vicinal face", "crystal": "fcc Co", "terrace": "(111)", "step": "the open step along [11-2]", "vicinal_face": "(132)", "PBEsol_sizes_ang": {"terraces' width": 4.9, "step's period": 4.24, "step's height": 2.0}, "series": ["The open step along [11-2] on fcc Co(111), by the terraces' width", "The open step along [11-2] between (111) terraces, on the (132) faces of fcc crystals, by the crystal"], "method": "Plane-wave PAW DFT in VASP 6.6.1, in r²SCAN+rVV10, PBEsol, RPBE and LDA, with the dataset Co (made for PBE), a cutoff of 400 eV and 0.3 eV of first-order Methfessel–Paxton smearing, from which the energies are extrapolated to none. In rVV10, b is 11.95. PBEsol relaxed the atoms, keeping their symmetry, until no force passed 0.007 eV/Å, with rough real-space projectors and 31 k-points in the whole zone. Each method's energy is a single point on that structure, stretched to the method's own bulk lattice, on 168 k-points in PBEsol and as dense a mesh in the others. Each slab's energy includes a small correction for the truncation of its Ewald sum. The runs began ferromagnetic, with collinear spins. There is no spin–orbit, zero-point or thermal term. No reconstruction was tried, though some real faces and edges have one.", "definitions": "A vicinal face is a regular staircase of terraces and steps, each one layer high. The step's energy is the face's energy less that of its terraces, for each period or length of step, so it includes the steps' interaction at this spacing. The terraces' part is read from a straight line through the energies of relaxed flat slabs of 4 to 13 layers, whose single points have 2025 k-points, at as many Co atoms for the area projected on the terrace. That fit, and the mean that gives the terrace's work function, weight the thicker slabs more. The dipole is the fall in the work function from the flat terrace's, times the face's area for each period of step and the vacuum's permittivity, and is positive with its positive end outward. Each slab was cut from the bulk crystal with a centre of inversion, so that its two faces are alike, and no atom is held. Lengths are in Å, and atoms are listed from the outermost in. Neighbours are those within 2.94 Å as cut. An atom's move and the mean change in its distances to them are from the slab as cut. Its d centre is the mean energy of its filled d states, relative to the Fermi level. Its moment is that within its PAW sphere.", "known_errors": "This method missed our check against 13 measured step energies, some of which are free energies at high temperature. r²SCAN+rVV10's median error was 17% (PBEsol 11%, LDA 14%, RPBE 41%), within our mark of 20%, but only 61% of clearly different pairs came in the right order, where we asked for 80%. Its eight values on Cu, Ag, Pt and Pb were all within 20%, and two on TiN(100) within 31%. On Nb(110) it was five times the measured value, whose surface probably held oxygen. Its dipoles were 28% under the measured one on Cu(111), and 76% under on Pt(111). In PBEsol tests, steps' energies on Cu(111), Cu(100), Ru(0001), Mo(110) and Ir(111) stayed within ±1.5% in slabs 16 to 24 Å thick. Al's were up to 17% higher at 18 Å than at 24 Å with a denser k-mesh and wider smearing, and their dipoles were up to 3.5 times as large, or of the other sign. From 24 to 36 Å, four of Al's then stayed within ±3%, though their dipoles still moved by 10 to 28%. One on Ir(110) varied by ±9% from 18 to 30 Å, one on Pb(100) by ±10% from 18 to 24 Å, and one on Pb(111) by ±13% from 18 to 36 Å. On wide terraces of Cu and Ag, a k-mesh 1.7 times as dense each way moved them by 1 to 3%. Relaxing in each method moved those on Cu, Ru, Mo and TiN(100) by at most 0.5%. None of 13 steps found a lower structure when shaken in a cell twice as long. For cobalt, r²SCAN+rVV10 may be unreliable. Unlike PBEsol, RPBE and the LDA, it puts the fcc crystal below the hcp one in our runs, and its energies of steps on fcc Co(100) are 53 to 71% above PBEsol's.", "step_energy_meV_per_period": {"r²SCAN+rVV10": 815, "PBEsol": 951, "RPBE": 763, "LDA": 1018}, "step_energy_meV_per_ang": {"r²SCAN+rVV10": 190.0, "PBEsol": 224.2, "RPBE": 175.4, "LDA": 242.6}, "agreement": "The methods agree on its sign, and their range is 29% of their mean.", "changes_in_PBEsol's_energy_per_period_in_numerical_checks": {"a slab about 13 Å thick in place of 18": "+0 meV (0%)", "a k-mesh about 1.25 times as coarse each way": "-1 meV (0%)", "the two flat slabs of the nearest thicknesses in place of the line through all": "-4 meV (0%)"}, "vicinal_face's_surface_energy_J_per_m2": {"r²SCAN+rVV10": 3.066, "PBEsol": 2.952, "RPBE": 2.217, "LDA": 3.226}, "vicinal_face's_work_function_eV": {"r²SCAN+rVV10": 4.58}, "step_dipole_debye_per_period": {"r²SCAN+rVV10": 0.369}, "left_out": "That work function and the dipole aren't given in PBEsol, RPBE and LDA, where the runs met their tolerance on the energy before the densities had settled enough for those.", "in_PBEsol": {"missing_neighbours_per_period_beyond_the_terraces'": 4.0, "estimate_from_the_terrace's_energy_and_square_roots_of_neighbour_counts_meV_per_period": 1212, "fall_in_the_step's_energy_by_relaxation_meV_per_period": 70, "slab": {"face": "(132)", "atoms": {"Co": 36}, "thickness_in_the_terrace's_layers": 9.0, "cell_ang": [[4.24, 0.0, 0.0], [-1.413, 5.289, 0.0], [0.0, 0.0, 28.2]], "upper_face's_atoms_that_lack_neighbours": ["Co at -1.06 3.91 22.06; 6 neighbours; moved by +0.00 -0.05 -0.13; bonds -2.9%; d centre -2.06 eV; 1.89 μB", "Co at 1.07 2.84 21.65; 8 neighbours; moved by +0.01 +0.01 -0.08; bonds -1.7%; d centre -2.05 eV; 1.74 μB", "Co at 3.17 1.70 21.22; 9 neighbours; moved by -0.01 +0.00 -0.05; bonds -1.2%; d centre -2.13 eV; 1.72 μB", "Co at 1.05 0.57 20.84; 10 neighbours; moved by -0.01 +0.01 +0.03; bonds -0.3%; d centre -2.14 eV; 1.67 μB", "Co at 1.74 4.73 20.40; 11 neighbours; moved by -0.02 +0.01 +0.05; bonds -0.3%; d centre -2.26 eV; 1.64 μB"]}}, "terrace's_surface_energy_J_per_m2": {"r²SCAN+rVV10": 2.698, "PBEsol": 2.455, "RPBE": 1.836, "LDA": 2.682}, "terrace's_work_function_eV": {"r²SCAN+rVV10": 5.19, "PBEsol": 5.17, "RPBE": 4.81, "LDA": 5.44}, "bulk_lattices_ang": {"r²SCAN+rVV10": {"a": 3.503}, "PBEsol": {"a": 3.462}, "RPBE": {"a": 3.552}, "LDA": {"a": 3.426}}, "bulk_moments_muB": {"r²SCAN+rVV10": 1.88, "PBEsol": 1.62, "RPBE": 1.7, "LDA": 1.53}, "run_times": ["r²SCAN+rVV10 fit of a bulk lattice, in VASP (1 atoms): 258 s on 16 vCPUs (AMD EPYC).", "PBEsol fit of a bulk lattice, in VASP (1 atoms): 46 s on 16 vCPUs (Intel Xeon).", "RPBE fit of a bulk lattice, in VASP (1 atoms): 104 s on 16 vCPUs (AMD EPYC).", "LDA fit of a bulk lattice, in VASP (1 atoms): 99 s on 16 vCPUs (AMD EPYC).", "PBEsol relaxation of a slab, in VASP (36 atoms): 2,036 s on 32 vCPUs (AMD EPYC).", "r²SCAN+rVV10 single point of a slab, in VASP (36 atoms): 11,019 s on 32 vCPUs (AMD EPYC).", "PBEsol relaxation of a slab, in VASP, 11 runs (4 to 26 atoms): 166 to 1,225 s each on 16 vCPUs (AMD EPYC, Intel Xeon).", "r²SCAN+rVV10 single point of a slab, in VASP, 12 runs (4 to 13 atoms): 410 to 7,332 s each on 16 vCPUs (AMD EPYC, Intel Xeon).", "PBEsol single point of a slab, in VASP, 2 runs (36 atoms): 3,384 to 6,166 s each on 32 vCPUs (AMD EPYC).", "PBEsol single point of a slab, in VASP, 13 runs (4 to 26 atoms): 155 to 4,911 s each on 16 vCPUs (AMD EPYC, Intel Xeon).", "RPBE single point of a slab, in VASP (36 atoms): 5,896 s on 32 vCPUs (AMD EPYC).", "RPBE single point of a slab, in VASP, 11 runs (4 to 13 atoms): 95 to 1,761 s each on 16 vCPUs (AMD EPYC, Intel Xeon).", "LDA single point of a slab, in VASP (36 atoms): 4,757 s on 32 vCPUs (AMD EPYC).", "LDA single point of a slab, in VASP, 13 runs (4 to 13 atoms): 125 to 2,178 s each on 16 vCPUs (AMD EPYC, Intel Xeon)."]}